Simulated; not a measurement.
{"material": "amorphous Al₀.₇Ta₀.₃O₁.₅₄N₀.₁₇ on Si", "family": "amorphous insulators on silicon, germanium and other cubic channels", "design": {"channel": "Si", "host": "Al", "guest": "Ta", "share": 0.3, "nitrogen": 0.1}, "what": "one periodic stack of amorphous Al₀.₇Ta₀.₃O₁.₅₄N₀.₁₇ and Si(001), with two interfaces", "formula": "Al33Ta14N9O87Si88", "method": "A stack is periodic, with two abrupt interfaces on Si(001), and has no native oxide, interlayer, hydrogen or fixed charge. The insulator has just enough extra anions to take the electrons of the faces' cut bonds. The insulator was melted and quenched between the faces by the learned potential PET-MAD, with every mass set to 25 u, under restraints that keep the channel whole, its back bonds free of anions, the anions apart and the film unpolarised. Then r²SCAN relaxed it for up to about eight steps at one k-point, with the channel's inner planes held, and lined up the two sides by the potentials at their atoms. The insulator's edges are medians over 6 cells of the glass alone, which PET-MAD quenched and r²SCAN relaxed. They are from PBE0 with 1/ε∞ of exact exchange, in one snapshot of PET-MAD's zero-point and 300 K vibrations. The channel's edges are HSE06's at r²SCAN's lattice, with the valence edge raised as spin–orbit coupling raises r²SCAN's. The code is our DFT code, but for the channel's lattice and spin–orbit shift and the glass's ε∞, which are VASP's.", "check_against_measurements": {"summary": "This method failed its check, against internal photoemission from one group on 12 channels and photoemission from seven groups on silicon. Between channels, a change in the insulator's conduction edge over the channel's valence edge was 0.68 eV off (root mean square), where 0.5 was allowed and predicting no change gives 0.70. A change of insulator was 0.69 eV off for electrons, against 0.64, and 0.87 for holes, against 0.92. Without silica, both were about twice as far off as predicting no change. Against internal photoemission, the conduction edges of insulators other than silica lay 0.5 eV too low on silicon, on average, and 0.5 eV too high on germanium. Barriers for holes were 0.7 eV too high on average, and Al₂O₃'s and HfO₂'s on silicon 0.9 to 2.3 eV too high. Nine of the alloy channels weren't compared, SiGe among them. The channel's gap, which the barrier for electrons subtracts, is unchecked, as are the density, the permittivity and the bonds.", "properties": {}}, "caveats": ["The potential feels no long-range field, and it sets where the ions near the interface end up, and so the interface's dipole. Melting eight pairs again in r²SCAN moved their mean barriers by up to 0.7 eV, and the standard errors leave that out.", "A stack has a gap if r²SCAN gives it over 0.3 eV at its one k-point. The others are averaged in, and the mean is unsound if they are the majority.", "By our own rule, a cell is partly crystallised if its cations' strongest Bragg peak is over half a perfect crystal's. Glassy ones have 0.15 to 0.4 of it, and some lie between.", "The hybrid's gaps of these glasses can miss those of real films by about 2 eV either way. Silica's is 9.9 eV against a measured 8.9 (Afanas'ev and Stesmans, 2000)."], "why_null": "On silicon, melts by this potential put the conduction edges of Al₂O₃, AlN and ZrO₂ 0.9 to 1.7 eV below those from internal photoemission, so such melts' barriers are left null where the cations are mostly Al or mostly Zr.", "against_photoemission": "This very pair wasn't compared. In the check's Al₂O₃ on Si, the insulator's conduction edge over the channel's valence edge is 1.37 eV below the median of 4 series of measurements (whose values span 0.6 eV), and the barrier for holes is 1.87 eV above the median of 6 series of measurements (whose values span 1.0 eV). Nitrogen moves the valence edge, and this design may miss by another amount.", "this_stack": {"electron_barrier_ev": null, "hole_barrier_ev": null, "r2scan_gap_at_one_k_point_ev": 0.629}, "mean_of_all_stacks": {"electron_barrier_ev": null, "hole_barrier_ev": null, "percent_with_a_gap": 60.0}, "partly_crystallised": false, "strongest_bragg_peak_of_the_cations": 0.188, "mean_atom_of_the_channel_faces": {"bonds_to_insulator_anions": 2.0, "bonds_to_insulator_cations": 0.062, "bonds_along_the_face": 0.0, "share_with_under_four_bonds": 0.0}, "largest_force_left_ev_angstrom": 0.139, "quench_ps": 13.8, "structure_from_learned_potential": {"lattice_angstrom": [[10.88, 0.0, 0.0], [0.0, 10.88, 0.0], [0.0, 0.0, 31.803]], "sites_fractional": [["Si", 0.9987, 0.9724, 0.423], ["Si", 0.2711, 0.2895, 0.4288], ["Si", 0.0255, 0.5212, 0.4271], ["Si", 0.2308, 0.7239, 0.4204], ["Si", 0.5143, 0.0374, 0.4295], ["Si", 0.7379, 0.2265, 0.4331], ["Si", 0.4936, 0.482, 0.4317], ["Si", 0.7833, 0.7773, 0.4313], ["Si", 0.1282, 0.3816, 0.3835], ["Si", 0.3735, 0.1369, 0.3858], ["Si", 0.1276, 0.8663, 0.3779], ["Si", 0.3874, 0.6202, 0.3856], ["Si", 0.632, 0.371, 0.3882], ["Si", 0.8796, 0.1238, 0.3879], ["Si", 0.6276, 0.8814, 0.3905], ["Si", 0.8762, 0.628, 0.3866], ["Si", 0.001, 0.2503, 0.3435], ["Si", 0.254, 0.0045, 0.342], ["Si", 0.9957, 0.7446, 0.3397], ["Si", 0.2555, 0.5036, 0.3414], ["Si", 0.5033, 0.2551, 0.3426], ["Si", 0.7511, 0.0016, 0.3438], ["Si", 0.5056, 0.7553, 0.3444], ["Si", 0.7507, 0.5002, 0.3442], ["Si", 0.125, 0.125, 0.2993], ["Si", 0.375, 0.375, 0.2993], ["Si", 0.125, 0.625, 0.2993], ["Si", 0.375, 0.875, 0.2993], ["Si", 0.625, 0.125, 0.2993], ["Si", 0.875, 0.375, 0.2993], ["Si", 0.625, 0.625, 0.2993], ["Si", 0.875, 0.875, 0.2993], ["Si", 0.0, 0.0, 0.2566], ["Si", 0.25, 0.25, 0.2566], ["Si", 0.0, 0.5, 0.2566], ["Si", 0.25, 0.75, 0.2566], ["Si", 0.5, 0.0, 0.2566], ["Si", 0.75, 0.25, 0.2566], ["Si", 0.5, 0.5, 0.2566], ["Si", 0.75, 0.75, 0.2566], ["Si", 0.125, 0.375, 0.2138], ["Si", 0.375, 0.125, 0.2138], ["Si", 0.125, 0.875, 0.2138], ["Si", 0.375, 0.625, 0.2138], ["Si", 0.625, 0.375, 0.2138], ["Si", 0.875, 0.125, 0.2138], ["Si", 0.625, 0.875, 0.2138], ["Si", 0.875, 0.625, 0.2138], ["Si", 0.0, 0.25, 0.171], ["Si", 0.25, 0.0, 0.171], ["Si", 0.0, 0.75, 0.171], ["Si", 0.25, 0.5, 0.171], ["Si", 0.5, 0.25, 0.171], ["Si", 0.75, 0.0, 0.171], ["Si", 0.5, 0.75, 0.171], ["Si", 0.75, 0.5, 0.171], ["Si", 0.125, 0.125, 0.1283], ["Si", 0.375, 0.375, 0.1283], ["Si", 0.125, 0.625, 0.1283], ["Si", 0.375, 0.875, 0.1283], ["Si", 0.625, 0.125, 0.1283], ["Si", 0.875, 0.375, 0.1283], ["Si", 0.625, 0.625, 0.1283], ["Si", 0.875, 0.875, 0.1283], ["Si", 0.9957, 0.0076, 0.086], ["Si", 0.2498, 0.2501, 0.0844], ["Si", 0.0011, 0.4974, 0.0853], ["Si", 0.252, 0.7515, 0.0853], ["Si", 0.5011, 0.997, 0.0836], ["Si", 0.7516, 0.2486, 0.084], ["Si", 0.4992, 0.5003, 0.0857], ["Si", 0.7478, 0.7527, 0.0859], ["Si", 0.1318, 0.3839, 0.0407], ["Si", 0.3673, 0.1141, 0.0416], ["Si", 0.1304, 0.8884, 0.0467], ["Si", 0.379, 0.6295, 0.0422], ["Si", 0.6277, 0.3775, 0.0431], ["Si", 0.874, 0.1264, 0.0385], ["Si", 0.6329, 0.8789, 0.0394], ["Si", 0.8696, 0.6204, 0.0455], ["Si", 0.02, 0.2429, 0.0005], ["Si", 0.2164, 0.0217, 0.9934], ["Si", 0.9947, 0.7627, 0.0127], ["Si", 0.2827, 0.4885, 0.9965], ["Si", 0.484, 0.259, 0.0064], ["Si", 0.7892, 0.9653, 0.9933], ["Si", 0.5207, 0.7357, 0.0002], ["Si", 0.7243, 0.5265, 0.9992], ["O", 0.8189, 0.001, 0.8545], ["Al", 0.9216, 0.3146, 0.5959], ["Ta", 0.3231, 0.0218, 0.5854], ["N", 0.9221, 0.601, 0.7022], ["O", 0.4434, 0.9287, 0.5588], ["Al", 0.2426, 0.4202, 0.8184], ["Al", 0.4705, 0.7989, 0.8388], ["Al", 0.7512, 0.2813, 0.6986], ["O", 0.4259, 0.0566, 0.7197], ["O", 0.671, 0.6676, 0.6594], ["O", 0.9805, 0.445, 0.7724], ["O", 0.8786, 0.7255, 0.6246], ["O", 0.002, 0.1495, 0.891], ["O", 0.7709, 0.497, 0.5223], ["N", 0.3768, 0.3649, 0.9904], ["Al", 0.1922, 0.183, 0.8109], ["O", 0.7541, 0.5617, 0.7673], ["Al", 0.4679, 0.2872, 0.8473], ["Ta", 0.5332, 0.985, 0.7668], ["O", 0.8485, 0.881, 0.698], ["O", 0.2779, 0.6325, 0.6965], ["N", 0.1497, 0.4347, 0.698], ["Al", 0.5439, 0.3902, 0.6666], ["O", 0.9447, 0.4027, 0.8817], ["Ta", 0.1815, 0.3052, 0.5321], ["Al", 0.7976, 0.3923, 0.9109], ["O", 0.7812, 0.4726, 0.9568], ["O", 0.4575, 0.4261, 0.7127], ["O", 0.9218, 0.9851, 0.6213], ["Al", 0.0543, 0.3452, 0.7363], ["O", 0.2182, 0.537, 0.8569], ["O", 0.799, 0.2092, 0.5941], ["Al", 0.5677, 0.5283, 0.8637], ["O", 0.007, 0.6606, 0.8971], ["O", 0.9237, 0.2865, 0.709], ["Al", 0.3463, 0.854, 0.9259], ["O", 0.33, 0.2826, 0.8173], ["O", 0.0903, 0.6939, 0.7498], ["O", 0.8937, 0.8788, 0.4416], ["O", 0.589, 0.2378, 0.6743], ["O", 0.6218, 0.6312, 0.9848], ["Al", 0.9579, 0.3817, 0.8242], ["Al", 0.0964, 0.6425, 0.8507], ["Ta", 0.7549, 0.0485, 0.611], ["O", 0.2111, 0.2847, 0.9158], ["O", 0.4241, 0.1799, 0.8867], ["O", 0.8544, 0.7854, 0.786], ["O", 0.8045, 0.1234, 0.6819], ["O", 0.0831, 0.7086, 0.9764], ["O", 0.1422, 0.7742, 0.8247], ["O", 0.544, 0.5004, 0.8091], ["Al", 0.5841, 0.8497, 0.5553], ["O", 0.7349, 0.7185, 0.4735], ["O", 0.991, 0.4589, 0.471], ["O", 0.2702, 0.7998, 0.4638], ["O", 0.9987, 0.3293, 0.5449], ["O", 0.2818, 0.5151, 0.9445], ["O", 0.2484, 0.7319, 0.907], ["O", 0.8579, 0.2462, 0.8179], ["Al", 0.5062, 0.0985, 0.6707], ["O", 0.0615, 0.033, 0.6913], ["Ta", 0.8159, 0.5749, 0.6548], ["O", 0.542, 0.6384, 0.7327], ["N", 0.6808, 0.0734, 0.7605], ["Al", 0.575, 0.7453, 0.6933], ["O", 0.7294, 0.525, 0.8771], ["O", 0.5871, 0.6984, 0.5437], ["O", 0.6344, 0.0013, 0.6577], ["O", 0.881, 0.4571, 0.6175], ["Ta", 0.3342, 0.5014, 0.5918], ["O", 0.4527, 0.7953, 0.96], ["O", 0.6056, 0.2591, 0.826], ["N", 0.6993, 0.9594, 0.5676], ["O", 0.6257, 0.1285, 0.4454], ["O", 0.6062, 0.8621, 0.815], ["O", 0.6122, 0.8723, 0.725], ["Ta", 0.2155, 0.8188, 0.7735], ["Al", 0.0517, 0.2999, 0.9091], ["Ta", 0.2536, 0.9576, 0.4843], ["O", 0.4139, 0.9035, 0.8775], ["O", 0.4698, 0.4419, 0.621], ["Al", 0.3044, 0.486, 0.7216], ["O", 0.7975, 0.7794, 0.8736], ["O", 0.4699, 0.6618, 0.8696], ["Ta", 0.9544, 0.846, 0.655], ["O", 0.7573, 0.2453, 0.9006], ["O", 0.5514, 0.5383, 0.473], ["O", 0.1308, 0.6251, 0.4376], ["O", 0.1098, 0.3208, 0.83], ["N", 0.2466, 0.1731, 0.5586], ["Al", 0.8593, 0.6286, 0.8739], ["O", 0.2045, 0.259, 0.4751], ["O", 0.1112, 0.1289, 0.9851], ["O", 0.2736, 0.5004, 0.774], ["O", 0.417, 0.0104, 0.4695], ["O", 0.2469, 0.1955, 0.6745], ["O", 0.4539, 0.7982, 0.6619], ["O", 0.2977, 0.4446, 0.5362], ["Al", 0.3308, 0.5826, 0.8962], ["O", 0.2408, 0.9195, 0.625], ["O", 0.4383, 0.0524, 0.8102], ["O", 0.0983, 0.7432, 0.6632], ["Al", 0.1606, 0.3212, 0.6549], ["Ta", 0.9125, 0.6313, 0.7645], ["O", 0.3831, 0.3815, 0.442], ["Al", 0.0966, 0.7666, 0.9269], ["O", 0.2078, 0.4032, 0.6103], ["Al", 0.7674, 0.8646, 0.8248], ["O", 0.6917, 0.3285, 0.7487], ["O", 0.2095, 0.0731, 0.8549], ["Al", 0.3718, 0.0511, 0.8606], ["N", 0.4496, 0.4255, 0.8867], ["Al", 0.7282, 0.9889, 0.7076], ["Al", 0.7125, 0.2211, 0.79], ["O", 0.1049, 0.011, 0.4592], ["Al", 0.8757, 0.3972, 0.5025], ["O", 0.7013, 0.4359, 0.6779], ["Al", 0.6648, 0.6071, 0.5064], ["O", 0.0253, 0.246, 0.6343], ["O", 0.9512, 0.5861, 0.8278], ["O", 0.2507, 0.8761, 0.712], ["O", 0.7712, 0.9815, 0.9427], ["O", 0.8074, 0.2773, 0.4738], ["Al", 0.1198, 0.0363, 0.9019], ["O", 0.4236, 0.0992, 0.6242], ["O", 0.9789, 0.312, 0.9577], ["Ta", 0.5985, 0.4931, 0.7551], ["N", 0.2361, 0.9725, 0.9419], ["Ta", 0.2148, 0.08, 0.7178], ["Ta", 0.2876, 0.7805, 0.6599], ["Al", 0.8477, 0.1605, 0.8676], ["O", 0.2129, 0.9359, 0.5383], ["O", 0.018, 0.9039, 0.9075], ["Al", 0.8538, 0.9135, 0.9023], ["N", 0.1504, 0.2061, 0.754], ["O", 0.1929, 0.9867, 0.7772], ["O", 0.8929, 0.8549, 0.9908], ["O", 0.2973, 0.6583, 0.6087], ["Ta", 0.3783, 0.3147, 0.9301], ["Al", 0.9627, 0.1552, 0.6766], ["O", 0.5063, 0.2117, 0.9577], ["O", 0.3811, 0.804, 0.7911], ["Al", 0.1019, 0.6076, 0.699]]}, "structure_after_r2scan": {"lattice_angstrom": [[10.88, 0.0, 0.0], [0.0, 10.88, 0.0], [0.0, 0.0, 31.803]], "sites_fractional": [["Si", 0.9911, 0.9691, 0.4212], ["Si", 0.2729, 0.2844, 0.4269], ["Si", 0.0249, 0.5164, 0.4274], ["Si", 0.2238, 0.7219, 0.4204], ["Si", 0.5127, 0.037, 0.428], ["Si", 0.7331, 0.2254, 0.4322], ["Si", 0.4884, 0.481, 0.4314], ["Si", 0.778, 0.7769, 0.431], ["Si", 0.1269, 0.3787, 0.3836], ["Si", 0.3737, 0.1351, 0.3841], ["Si", 0.1229, 0.8638, 0.3773], ["Si", 0.3835, 0.621, 0.3863], ["Si", 0.6284, 0.3713, 0.3884], ["Si", 0.8759, 0.1235, 0.3876], ["Si", 0.625, 0.8802, 0.3901], ["Si", 0.8729, 0.6247, 0.3881], ["Si", 0.9993, 0.2487, 0.3432], ["Si", 0.2518, 0.0018, 0.3417], ["Si", 0.9918, 0.74, 0.3397], ["Si", 0.2541, 0.5026, 0.3415], ["Si", 0.5034, 0.2553, 0.3417], ["Si", 0.7492, 0.0004, 0.3434], ["Si", 0.5035, 0.7538, 0.3442], ["Si", 0.7494, 0.4988, 0.3441], ["Si", 0.125, 0.125, 0.2993], ["Si", 0.375, 0.375, 0.2993], ["Si", 0.125, 0.625, 0.2993], ["Si", 0.375, 0.875, 0.2993], ["Si", 0.625, 0.125, 0.2993], ["Si", 0.875, 0.375, 0.2993], ["Si", 0.625, 0.625, 0.2993], ["Si", 0.875, 0.875, 0.2993], ["Si", 0.0, 0.0, 0.2566], ["Si", 0.25, 0.25, 0.2566], ["Si", 0.0, 0.5, 0.2566], ["Si", 0.25, 0.75, 0.2566], ["Si", 0.5, 0.0, 0.2566], ["Si", 0.75, 0.25, 0.2566], ["Si", 0.5, 0.5, 0.2566], ["Si", 0.75, 0.75, 0.2566], ["Si", 0.125, 0.375, 0.2138], ["Si", 0.375, 0.125, 0.2138], ["Si", 0.125, 0.875, 0.2138], ["Si", 0.375, 0.625, 0.2138], ["Si", 0.625, 0.375, 0.2138], ["Si", 0.875, 0.125, 0.2138], ["Si", 0.625, 0.875, 0.2138], ["Si", 0.875, 0.625, 0.2138], ["Si", 0.0, 0.25, 0.171], ["Si", 0.25, 0.0, 0.171], ["Si", 0.0, 0.75, 0.171], ["Si", 0.25, 0.5, 0.171], ["Si", 0.5, 0.25, 0.171], ["Si", 0.75, 0.0, 0.171], ["Si", 0.5, 0.75, 0.171], ["Si", 0.75, 0.5, 0.171], ["Si", 0.125, 0.125, 0.1283], ["Si", 0.375, 0.375, 0.1283], ["Si", 0.125, 0.625, 0.1283], ["Si", 0.375, 0.875, 0.1283], ["Si", 0.625, 0.125, 0.1283], ["Si", 0.875, 0.375, 0.1283], ["Si", 0.625, 0.625, 0.1283], ["Si", 0.875, 0.875, 0.1283], ["Si", 0.9964, 0.0065, 0.0862], ["Si", 0.2495, 0.2501, 0.0844], ["Si", 0.0001, 0.4974, 0.0854], ["Si", 0.2511, 0.7521, 0.0855], ["Si", 0.5005, 0.9966, 0.0837], ["Si", 0.7508, 0.2485, 0.0843], ["Si", 0.4988, 0.4998, 0.0854], ["Si", 0.7479, 0.752, 0.0858], ["Si", 0.1286, 0.3826, 0.0405], ["Si", 0.3659, 0.1124, 0.0413], ["Si", 0.1286, 0.8862, 0.0461], ["Si", 0.3756, 0.6287, 0.0421], ["Si", 0.6267, 0.3757, 0.0425], ["Si", 0.8711, 0.1228, 0.039], ["Si", 0.6305, 0.8769, 0.0392], ["Si", 0.868, 0.6187, 0.0452], ["Si", 0.0158, 0.2389, 0.002], ["Si", 0.2129, 0.0205, 0.9933], ["Si", 0.992, 0.7606, 0.0125], ["Si", 0.2797, 0.4864, 0.997], ["Si", 0.481, 0.2582, 0.0067], ["Si", 0.787, 0.9625, 0.994], ["Si", 0.5182, 0.7333, 0.0004], ["Si", 0.7222, 0.5261, 0.9995], ["O", 0.8151, 0.9978, 0.8546], ["Al", 0.9181, 0.3116, 0.5952], ["Ta", 0.3145, 0.0225, 0.5839], ["N", 0.9163, 0.5938, 0.7006], ["O", 0.4385, 0.9281, 0.5603], ["Al", 0.2446, 0.4243, 0.8175], ["Al", 0.4666, 0.7969, 0.8385], ["Al", 0.7449, 0.2744, 0.6976], ["O", 0.4202, 0.0503, 0.7195], ["O", 0.6638, 0.6585, 0.663], ["O", 0.9664, 0.4393, 0.7712], ["O", 0.8664, 0.7248, 0.6245], ["O", 0.9982, 0.1483, 0.8906], ["O", 0.77, 0.4997, 0.5212], ["N", 0.373, 0.3628, 0.9909], ["Al", 0.1876, 0.1889, 0.8122], ["O", 0.7447, 0.5615, 0.7627], ["Al", 0.4659, 0.2843, 0.8477], ["Ta", 0.5293, 0.9812, 0.7671], ["O", 0.8423, 0.8739, 0.6987], ["O", 0.2684, 0.6251, 0.6939], ["N", 0.1431, 0.4262, 0.7008], ["Al", 0.5408, 0.3837, 0.664], ["O", 0.9433, 0.3985, 0.8828], ["Ta", 0.1697, 0.2991, 0.5276], ["Al", 0.7969, 0.388, 0.9123], ["O", 0.78, 0.4761, 0.9563], ["O", 0.4532, 0.4216, 0.7102], ["O", 0.9121, 0.9819, 0.6222], ["Al", 0.0456, 0.3345, 0.7375], ["O", 0.2183, 0.5359, 0.8569], ["O", 0.7931, 0.2094, 0.5958], ["Al", 0.5659, 0.526, 0.8642], ["O", 0.0046, 0.6593, 0.8966], ["O", 0.9183, 0.2758, 0.7088], ["Al", 0.344, 0.8522, 0.9261], ["O", 0.3283, 0.2848, 0.8169], ["O", 0.0814, 0.683, 0.7481], ["O", 0.8891, 0.8769, 0.4422], ["O", 0.5827, 0.2308, 0.674], ["O", 0.6183, 0.6285, 0.9845], ["Al", 0.9527, 0.3837, 0.825], ["Al", 0.0935, 0.6371, 0.851], ["Ta", 0.7458, 0.0485, 0.6119], ["O", 0.2048, 0.282, 0.9165], ["O", 0.4175, 0.1775, 0.8861], ["O", 0.8503, 0.7741, 0.7882], ["O", 0.7972, 0.1167, 0.6811], ["O", 0.0797, 0.7056, 0.9758], ["O", 0.1405, 0.7629, 0.8225], ["O", 0.545, 0.4932, 0.8096], ["Al", 0.5774, 0.8472, 0.5547], ["O", 0.7255, 0.723, 0.4738], ["O", 0.9955, 0.4482, 0.4715], ["O", 0.2642, 0.7985, 0.464], ["O", 0.9904, 0.3244, 0.5442], ["O", 0.283, 0.5104, 0.9442], ["O", 0.2457, 0.7298, 0.907], ["O", 0.8538, 0.2455, 0.8179], ["Al", 0.4968, 0.093, 0.6704], ["O", 0.0528, 0.0257, 0.6911], ["Ta", 0.8103, 0.5699, 0.6537], ["O", 0.5249, 0.6343, 0.7345], ["N", 0.6773, 0.0697, 0.7597], ["Al", 0.5648, 0.7385, 0.6949], ["O", 0.7278, 0.521, 0.8766], ["O", 0.5823, 0.6953, 0.5444], ["O", 0.6254, 0.9948, 0.6581], ["O", 0.8842, 0.456, 0.617], ["Ta", 0.3316, 0.4974, 0.5903], ["O", 0.4512, 0.7912, 0.9593], ["O", 0.6003, 0.2497, 0.8251], ["N", 0.691, 0.9584, 0.569], ["O", 0.6213, 0.1282, 0.4458], ["O", 0.6038, 0.8599, 0.8157], ["O", 0.606, 0.8663, 0.7257], ["Ta", 0.2145, 0.8052, 0.7713], ["Al", 0.0456, 0.2958, 0.9117], ["Ta", 0.2483, 0.9597, 0.4803], ["O", 0.4082, 0.9009, 0.8768], ["O", 0.4699, 0.4373, 0.6182], ["Al", 0.2999, 0.4824, 0.7206], ["O", 0.7942, 0.7761, 0.8747], ["O", 0.4681, 0.6595, 0.8689], ["Ta", 0.9472, 0.8415, 0.655], ["O", 0.7537, 0.2431, 0.9003], ["O", 0.546, 0.5352, 0.4735], ["O", 0.1266, 0.6227, 0.4392], ["O", 0.1078, 0.3298, 0.827], ["N", 0.2365, 0.1803, 0.5605], ["Al", 0.8562, 0.6253, 0.8749], ["O", 0.2102, 0.2395, 0.4733], ["O", 0.1081, 0.1279, 0.9844], ["O", 0.2795, 0.5058, 0.7735], ["O", 0.414, 0.0085, 0.4679], ["O", 0.2362, 0.188, 0.6766], ["O", 0.4458, 0.7913, 0.6628], ["O", 0.2765, 0.4396, 0.5368], ["Al", 0.3294, 0.5821, 0.8964], ["O", 0.2329, 0.9154, 0.623], ["O", 0.4316, 0.0484, 0.8094], ["O", 0.0909, 0.736, 0.6616], ["Al", 0.1557, 0.3164, 0.6563], ["Ta", 0.9073, 0.6231, 0.7641], ["O", 0.3782, 0.3806, 0.4428], ["Al", 0.094, 0.7658, 0.9268], ["O", 0.2126, 0.4127, 0.6172], ["Al", 0.7647, 0.8601, 0.826], ["O", 0.6851, 0.3254, 0.7476], ["O", 0.2044, 0.0735, 0.8539], ["Al", 0.3661, 0.0484, 0.8602], ["N", 0.4481, 0.4232, 0.8865], ["Al", 0.7211, 0.9823, 0.7072], ["Al", 0.7094, 0.2189, 0.7893], ["O", 0.0968, 0.0103, 0.4573], ["Al", 0.871, 0.3959, 0.5012], ["O", 0.6998, 0.4251, 0.6744], ["Al", 0.6597, 0.607, 0.5054], ["O", 0.0216, 0.2428, 0.634], ["O", 0.9474, 0.5763, 0.8282], ["O", 0.2442, 0.8674, 0.71], ["O", 0.7668, 0.9815, 0.9432], ["O", 0.8004, 0.2769, 0.4735], ["Al", 0.1161, 0.0347, 0.9018], ["O", 0.4123, 0.0983, 0.6245], ["O", 0.9695, 0.3071, 0.9592], ["Ta", 0.5889, 0.4888, 0.7545], ["N", 0.2331, 0.971, 0.9414], ["Ta", 0.2054, 0.0686, 0.7184], ["Ta", 0.2804, 0.7737, 0.6563], ["Al", 0.8434, 0.1578, 0.8675], ["O", 0.2118, 0.9479, 0.5354], ["O", 0.0144, 0.9021, 0.9068], ["Al", 0.8494, 0.9118, 0.9032], ["N", 0.1412, 0.1938, 0.7558], ["O", 0.1841, 0.9693, 0.7755], ["O", 0.8915, 0.8528, 0.9894], ["O", 0.2961, 0.6571, 0.6065], ["Ta", 0.3728, 0.3143, 0.9303], ["Al", 0.956, 0.1474, 0.6745], ["O", 0.5022, 0.2139, 0.9573], ["O", 0.3802, 0.8013, 0.7904], ["Al", 0.095, 0.599, 0.6973]]}, "definitions": "The barrier for holes is the channel's valence edge less the insulator's, and that for electrons is the insulator's conduction edge less the channel's. By our own rule, the glass's valence edge passes over one filled level for every 20 anions, which in oxides usually puts it 0.2 to 0.7 eV under the highest, and with nitrogen can put it further. Its conduction edge passes over up to as many empty levels that are spread over fewer than ten atoms.", "run_times": ["r²SCAN and HSE06 on the channel's crystal in our DFT code (8 atoms): 26 s on 16 vCPUs (Intel Xeon).", "melt, quench and vibrations of the glass with PET-MAD, 6 runs (117 atoms): 2,170 to 2,951 s each on 4 vCPUs (AMD EPYC).", "r²SCAN relaxation of the glass in our DFT code, 6 runs (117 atoms): 241 to 539 s each on 16 vCPUs (AMD EPYC, Intel Xeon).", "levels of the glass in our DFT code, once with HSE06 and twice with dielectric-dependent PBE0, 6 runs (117 atoms): 189 to 455 s each on 16 vCPUs (AMD EPYC).", "melt and quench of the insulator on the channel with PET-MAD, 10 runs (231 atoms): 441 to 1,601 s each on 16 vCPUs (AMD EPYC, Intel Xeon).", "r²SCAN relaxation of the stack in our DFT code, 10 runs (231 atoms): 153 to 360 s each on 16 vCPUs (AMD EPYC, Intel Xeon)."]}